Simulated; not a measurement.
{"formula": "SrCO3", "space_group": "Pnma", "property": "the elastic constants, and the bulk, shear and Young's moduli", "method": {"name": "small strains, starting from the crystal as relaxed in revPBE+D3", "program": "our DFT code", "run_in": "revPBE+D3", "as_run": ["Our DFT code strained the relaxed crystal, in revPBE+D3."], "by_quantity": ["bulk modulus: revPBE+D3, Hill's mean"], "in_general": "The cell is strained slightly along each independent direction, its atoms are relaxed, and the elastic constants are read from the stresses, in the ground state's own method and magnetic order. The moduli are Hill's means for a dense polycrystal at 0 K. They say how a perfect crystal gives at first, and nothing of when it yields or breaks. Our DFT code, VASP or ABINIT gives the forces and stresses, and our own scripts fit the constants to them. Outside our DFT code they also relax the atoms, and they correct VASP's stress for its cutoff."}, "notes": ["Our DFT code strained the relaxed crystal, in revPBE+D3."], "structure": {"cell": {"a": 6.043, "b": 5.158, "c": 8.463}, "sites": [["Sr", "4c", 0.2431, 0.25, 0.0837], ["C", "4c", 0.0867, 0.25, 0.7407], ["O", "4c", 0.0964, 0.25, 0.5878], ["O", "8d", 0.0876, 0.0322, 0.818]], "relaxed_in": "revPBE+D3", "starting_structure": "a measured one from the Crystallography Open Database"}, "values": {"bulk_modulus_in_GPa": 58, "shear_modulus_in_GPa": 30, "Young's_modulus_in_GPa": 76}, "notes_on_the_results": {"notes": ["Elastic constants in GPa (atoms relaxed under strains of about 1%, x along a and y in the plane of a and b): C₁₁ = 69.4, C₁₂ = 28.4, C₁₃ = 38.7, C₂₂ = 141, C₂₃ = 51.3, C₃₃ = 97.7, C₄₄ = 34.4, C₅₅ = 32.6, C₆₆ = 24.4.", "A polycrystal, by Hill's mean: bulk modulus 57.6 GPa, shear modulus 29.8 GPa, Young's modulus 76.4 GPa, Poisson's ratio 0.28."]}, "run_times": {"this_calculation": ["Our DFT code, revPBE+D3 relaxation in a fixed cell for the elastic constants, 6 runs (20 atoms, 72 k-points): from 12 s (7 steps) to 34 s (6 steps) on 16 vCPUs, summing to 1.8 min.", "Our DFT code, revPBE+D3 relaxation in a fixed cell for the elastic constants (20 atoms, 72 k-points, 5 steps): 23 s on 4 vCPUs (AMD EPYC).", "Together these used 30 vCPU-minutes."]}}